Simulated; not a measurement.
{"formula": "Sr2NiF7", "space_group": "P2_1/c", "property": "electric field gradients and quadrupole couplings", "method": {"name": "r²SCAN+U (U = 2.4 eV on Ni)", "program": "our DFT code", "known_error": "In our tests on 74 crystals, none a known magnet or with a U, 83 quadrupole couplings lay typically 10% from the measured ones, but small ones can be far off, and in four salts with nearly degenerate d orbitals Fe's Mössbauer splittings were mostly 1.6 to 3 times too large."}, "notes": ["The gradients are for atoms at rest. Vzz is the tensor's principal value of largest size. A coupling is the size of eQVzz/h, for the isotope's tabulated quadrupole moment Q (Stone, IAEA, INDC(NDS)-0833, 2021). A site's number counts its element's sites in the structure's order.", "The gradient at Ni is less sure than the known error says. In our repeats of gradients over 0.3 × 10²¹ V/m² that passed our other checks, our DFT code's and VASP's sizes differed by over a quarter at 17 of 48 sites of Ni and 12 of 44 of Ir, against 4% of all others.", "The gradients are those of the magnetic state, whose order, uneven filling of the orbitals or slight distortion can give a site a gradient or an asymmetry that the structure's symmetry forbids. Where it makes a site's atoms differ, the largest is given. An NQR line leaves out the hyperfine field of that order, which would split it.", "The remaining notes are on the crystal's structure and ground state.", "In our tests on five chlorides and bromides, the gap in r²SCAN with a U was up to 1.5 eV too narrow. We have tested no fluoride, whose gap may be several eV too narrow.", "r²SCAN+U can choose the wrong magnetic order, or give one to a crystal that really has none."], "caution": "Some of these results are doubtful; see the notes after them.", "structure": {"cell": {"a": 5.413, "b": 10.759, "c": 9.25, "beta": 92.78}, "sites": [["Sr", "4e", 0.2359, 0.0643, 0.1385], ["Sr", "4e", 0.2277, 0.6699, 0.0317], ["Ni", "4e", 0.2995, 0.1362, 0.7062], ["F", "4e", 0.0585, 0.2441, 0.7567], ["F", "4e", 0.0394, 0.4928, 0.1627], ["F", "4e", 0.1326, 0.6189, 0.5022], ["F", "4e", 0.2537, 0.1919, 0.5237], ["F", "4e", 0.3744, 0.0807, 0.8858], ["F", "4e", 0.4682, 0.5281, 0.858], ["F", "4e", 0.4524, 0.7271, 0.2678]], "relaxed_in": "r²SCAN+U (U = 2.4 eV on Ni)", "starting_structure": "a guess, made by putting other elements into another crystal's structure, and relaxing or resizing it with learned potentials"}, "values": {"sites": {"Sr1": {"Vzz_1e21_V_per_m2": 4.86, "asymmetry": 0.9, "isotope": "87Sr", "quadrupole_coupling_size_MHz": 35.9, "highest_NQR_line_MHz": 5.56}, "Sr2": {"Vzz_1e21_V_per_m2": -6.43, "asymmetry": 0.15, "isotope": "87Sr", "quadrupole_coupling_size_MHz": 47.4, "highest_NQR_line_MHz": 7.89}, "Ni": {"Vzz_1e21_V_per_m2": -12.2, "asymmetry": 0.35, "Vzz_axis": "towards a neighbouring F", "isotope": "61Ni", "quadrupole_coupling_size_MHz": 47.6, "highest_NQR_line_MHz": 24.3}, "F1": {"Vzz_1e21_V_per_m2": 15.6, "asymmetry": 0.06}, "F2": {"Vzz_1e21_V_per_m2": 5.9, "asymmetry": 0.02}, "F3": {"Vzz_1e21_V_per_m2": -1.8, "asymmetry": 0.34}, "F4": {"Vzz_1e21_V_per_m2": 15.6, "asymmetry": 0.16}, "F5": {"Vzz_1e21_V_per_m2": 16.7, "asymmetry": 0.13}, "F6": {"Vzz_1e21_V_per_m2": 13.0, "asymmetry": 0.15}, "F7": {"Vzz_1e21_V_per_m2": 6.53, "asymmetry": 0.1}}}, "ground_state": {"method": "r²SCAN+U", "program": "our DFT code", "energy_above_hull_meV_per_atom": 1, "magnetic_order": "ferromagnetic", "kind_of_order_is_decided_in_this_method": false}, "notes_on_the_results": {"notes": ["By Löwdin's projections, Ni's d orbitals hold 7.97 electrons, and dxy + dx²−y² − (dxz + dyz)/2 − dz² is −0.41, with z along the axis of Vzz. These counts move charge from anions to cations, so they compare only between sites with like neighbours, and to about 0.03 electron. A positive imbalance makes Vzz more positive, but uneven p orbitals, which aren't counted, often outweigh it.", "Where the asymmetry is near 1, Vzz's sign and axis say little.", "The remaining notes are on the crystal's structure and ground state.", "The crystal's relaxation moved far from the starting structure.", "The magnetic order is undecided, since the lowest states are too close to rank with confidence.", "The electrons with a U may settle in several states, and this is the lowest that a search found in this cell."]}, "run_times": {"this_property": ["Our DFT code, r²SCAN+U single point with electric field gradients (40 atoms, 72 k-points, spin-polarised): 99 s on 16 vCPUs (AMD EPYC).", "Our DFT code, r²SCAN+U single point (40 atoms, 72 k-points, spin-polarised): 2.4 min on 16 vCPUs (AMD EPYC).", "Together these used 64 vCPU-minutes."]}}